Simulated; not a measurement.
{"formula": "MoGe2", "space_group": "Pnma", "property": "lattice thermal conductivity", "of": {"temperature_K": 300}, "method": {"name": "the phonons' Boltzmann equation with three-phonon, four-phonon and isotope scattering but none by electrons, and wave-like tunnelling between branches, on forces from r²SCAN", "program": "The DFT code, phono3py 4.13 and FourPhonon 1.3, with our own scripts for the force constants", "known_error": "In our test of r²SCAN near 300 K on 44 crystals that are bonded in three dimensions, it lay typically 13% above single crystals' measured values and 50% above polycrystals', and one in ten was off by a factor of 2. None of those was a metal or a magnet, or held hydrogen."}, "notes": ["The conductivity is a mean over directions, for the perfect lattice as it is at 0 K, whether or not that survives to this temperature.", "The force constants were fitted to the forces in 118 randomly displaced supercells, without the long-range forces of Born charges, which need a gap.", "In r²SCAN the crystal has no gap, or one of under 0.1 eV. Heat that electrons carry, which is most of a good metal's, is left out, and so is their scattering of phonons. In our test, InAs, InSb and black phosphorus, whose calculated gaps are under 0.1 eV, came within 13% of their measured conductivities. Cu, TiC and θ-TaN came within 15% of the lattice's part in published calculations that have that scattering, but W was 4 times as high. Al was about 2 to 3.5 times as high as published even without it. TiN, HfN, TaC and NbC, which were checked for their high values, were 4 to 9 times as high as published lattice parts.", "The strongest bonds set the cubic forces' share, which says little of a loosely held atom.", "The carriers' medians are weighted by the heat that each mode carries, and that of the free path needn't be the product of the other two. These medians follow whichever modes still carry the heat, so more scattering can raise them.", "Branches are counted from the lowest at each wavevector.", "The phonons' mesh has 675 wavevectors, and a listed mode's share of the heat is that of all its equivalent wavevectors together. The modes nearest Γ also stand for the longer waves that the mesh misses, so their shares, and those of the lowest frequencies, depend on the mesh.", "Tunnelling between branches is in the conductivity, and is left out of the shares of the heat and of the medians.", "The grains' walls are taken to scatter every phonon. The values by axis within one grain have the bulk crystal's tunnelling.", "An element's sites are numbered in the order in which the structure lists them.", "The heat capacity and the diffusivity too are the vibrations' alone.", "The supercells' electrons are smeared by 0.2 eV, which weakens any anomaly that comes from the Fermi surface.", "Wavevectors q are in the reciprocal axes of the conventional cell."], "structure": {"cell": {"a": 6.349, "b": 3.462, "c": 8.575}, "sites": [["Mo", "4c", 0.2498, 0.25, 0.1711], ["Ge", "4c", 0.0632, 0.25, 0.8685], ["Ge", "4c", 0.1352, 0.25, 0.4597]], "relaxed_in": "r²SCAN", "starting_structure": "a measured one from the Crystallography Open Database"}, "values": {"conductivity_W_per_m_K": 16, "conductivity_by_axis_W_per_m_K": {"a": 16, "b": 18, "c": 14}, "isotopically_pure_conductivity_W_per_m_K": 19, "conductivity_in_100_nm_grains_W_per_m_K": 9.9, "conductivity_by_axis_within_one_100_nm_grain_W_per_m_K": {"a": 9.9, "b": 11, "c": 8.9}, "frequency_below_which_heat_is_carried_in_100_nm_grains_cm-1": {"50%": 122, "90%": 210}, "percent_of_heat_by_the_lowest_three_branches_in_100_nm_grains": 44, "lattice_thermal_diffusivity_mm2_per_s": 6.6, "isochoric_heat_capacity_MJ_per_m3_K": 2.43, "heat_carriers": {"median_free_path_nm": 47, "median_speed_km_per_s": 3.4, "median_lifetime_ps": 13, "percent_of_heat_capacity_that_carries_half_the_heat": 2.0}, "frequency_below_which_heat_is_carried_cm-1": {"50%": 96, "90%": 201}, "percent_of_heat_by_frequency_cm-1": {"0 to 50": 22, "50 to 75": 17, "75 to 100": 14, "100 to 125": 12, "125 to 150": 8, "150 to 175": 9, "175 to 200": 8, "200 to 225": 7, "over 225": 4}, "percent_of_heat_by_branch": {"1": 21, "2": 14, "3": 23, "4": 4, "5": 6, "6": 2, "7 to 36": 30}, "modes_that_carry_the_most_heat": [{"branch": 3, "at": "q = (0, 1/15, 0)", "equivalent_wavevectors": 2, "frequency_cm-1": 38, "speed_km_per_s": 5.9, "lifetime_ps": 140, "percent_of_heat": 3.6}, {"branch": 3, "at": "q = (1/9, 0, 0)", "equivalent_wavevectors": 2, "frequency_cm-1": 35, "speed_km_per_s": 5.9, "lifetime_ps": 120, "percent_of_heat": 2.6}, {"branch": 1, "at": "q = (1/9, 1/15, 0)", "equivalent_wavevectors": 4, "frequency_cm-1": 30, "speed_km_per_s": 3.4, "lifetime_ps": 160, "percent_of_heat": 2.4}, {"branch": 3, "at": "q = (1/9, 1/15, 1/5)", "equivalent_wavevectors": 8, "frequency_cm-1": 73, "speed_km_per_s": 6.0, "lifetime_ps": 20, "percent_of_heat": 1.7}, {"branch": 3, "at": "q = (1/9, 0, 1/5)", "equivalent_wavevectors": 4, "frequency_cm-1": 61, "speed_km_per_s": 6.2, "lifetime_ps": 29, "percent_of_heat": 1.6}, {"branch": 3, "at": "q = (0, 0, 1/5)", "equivalent_wavevectors": 2, "frequency_cm-1": 50, "speed_km_per_s": 6.3, "lifetime_ps": 39, "percent_of_heat": 1.4}, {"branch": 1, "at": "q = (1/9, 1/15, 1/5)", "equivalent_wavevectors": 8, "frequency_cm-1": 42, "speed_km_per_s": 3.5, "lifetime_ps": 48, "percent_of_heat": 1.4}, {"branch": 3, "at": "q = (0, 1/15, 1/5)", "equivalent_wavevectors": 4, "frequency_cm-1": 63, "speed_km_per_s": 6.1, "lifetime_ps": 25, "percent_of_heat": 1.3}], "heat_capacity_weighted_anharmonic_linewidth_percent_of_frequency": 0.36, "cubic_forces_at_classical_thermal_displacements_percent_of_harmonic": 12, "four_phonon_percent_of_heat_carrying_phonons_scattering": 4, "tunnelling_percent_of_conductivity": 1}, "ground_state": {"method": "r²SCAN", "program": "dft", "energy_above_hull_meV_per_atom": 0, "magnetic_order": "none"}, "notes_on_the_results": {"notes": ["The conductivity would be 5% higher without four-phonon scattering, and 3% lower in the relaxation-time approximation.", "Our own correction for the longest sound waves, which phono3py's mesh samples poorly, gives 10% of the conductivity.", "By the fitted force constants, the lowest optical mode at Γ is 114 cm⁻¹, moving the atoms mostly along a, with 81% of its kinetic energy on Ge (48% on Ge2 and 33% on Ge1) and 19% on Mo; and the lowest mode of the waves that double the cell, at q = (0, 0, 1/2), is 72 cm⁻¹, moving the atoms mostly along b, with 66% of its kinetic energy on Ge (36% on Ge2 and 29% on Ge1) and 34% on Mo.", "A separate calculation of its harmonic spectrum, by frozen waves, found no imaginary mode at its own wavevectors."]}, "run_times": {"this_property": ["Drawing of randomly displaced supercells: 2 s on 4 vCPUs (AMD EPYC).", "r²SCAN single point, 122 runs: from 19 s (36 atoms, 36 k-points) to 75 s (60 atoms, 28 k-points) on 16 vCPUs (AMD EPYC), summing to 73 min.", "phono3py and FourPhonon, phonon Boltzmann transport with three-phonon scattering and randomly sampled four-phonon processes, after a fit of force constants to given forces (12 atoms, 675 three-phonon q-points): 3.6 min on 16 vCPUs (AMD EPYC).", "Together these used 20 vCPU-hours."]}}